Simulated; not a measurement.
{"formula": "Sb2Te3", "space_group": "R-3m", "property": "sound speeds, the Debye temperature, and rough estimates of the thermal conductivity", "method": {"name": "Christoffel's equation for sound, starting from the crystal as relaxed in r²SCAN+D4", "program": "dft", "run_in": "r²SCAN+D4", "by_quantity": ["Debye temperature, longitudinal speed of sound, transverse speed of sound: r²SCAN+D4, from the elastic constants"], "in_general": "The elastic constants, from strained cells in the ground state's own method, give the speeds and the Debye temperature. Cahill's model gives the conductivity of a glass, and Slack's formula a rough one for the crystal, with no scattering calculated and the anharmonicity guessed from Poisson's ratio. In our test on 51 measured crystals, with r²SCAN's elastic constants, Slack's was typically off by a factor of 2.6, either way. The ground state's own program gives the stresses. Our own scripts fit the elastic constants to them, and apply the published formulas."}, "structure": {"cell": {"a": 4.287, "c": 31.203}, "sites": [["Sb", "6c", 0, 0, 0.3968], ["Te", "3a", 0, 0, 0], ["Te", "6c", 0, 0, 0.2157]], "relaxed_in": "r²SCAN+D4", "starting_structure": "a measured one from the Crystallography Open Database"}, "values": {"longitudinal_sound_speed_of_a_polycrystal_in_km/s": 2.91, "shear_sound_speed_of_a_polycrystal_in_km/s": 1.73, "Debye_mean_of_the_sound_speeds_in_km/s": 1.84, "highest_sound_speed_in_any_direction_in_km/s": 3.57, "lowest_sound_speed_in_any_direction_in_km/s": 1.39, "acoustic_impedance_of_a_polycrystal_in_MRayl": 18.3, "Debye_temperature_from_the_elastic_constants_in_K": 171, "least_lattice_thermal_conductivity_at_300_K_by_Cahill's_model_in_W/(m_K)": 0.34, "lattice_thermal_conductivity_at_300_K_by_Slack's_formula_in_W/(m_K)": 3.7}, "notes_on_the_results": {"notes": ["Sound, from the elastic constants by the DFT code's r²SCAN+D4: in a polycrystal 2.91 km/s lengthwise and 1.73 in shear, from a bulk modulus of 28.4 GPa, a shear modulus of 18.7 GPa and a density of 6.28 g/cm³. Its acoustic impedance is 18.3 MRayl.", "The three waves' speeds in km/s are 3.45, 2.30 and 1.40 along a; 2.16, 1.67 and 1.67 along c. Over all directions they range from 1.39 to 3.57.", "Debye temperature: 171 K, from a mean speed of 1.84 km/s, which is over the single crystal's directions and weights the slowest waves most.", "Cahill's model gives 0.34 W/(m K) at 300 K for the conductivity that its lattice would have as a glass, which is roughly the least that it could have.", "Slack's formula gives 3.7 W/(m K) at 300 K, for 5 atoms in the primitive cell and a Grüneisen parameter of 1.40, which is only guessed from Poisson's ratio, 0.23. No scattering of phonons was calculated.", "A scan of these strained cells with the program dftd4 found no sharp step in D4."]}, "run_times": {"this_calculation": ["r²SCAN+D4 relaxation in a fixed cell for the elastic constants, 5 runs (5 atoms, 16×16×16 k-mesh): from 1.8 min (3 steps) to 17 min (5 steps) on 16 vCPUs (Intel Xeon), summing to 36 min.", "r²SCAN+D4 single point for the elastic constants (5 atoms, 16×16×16 k-mesh): 34 s on 16 vCPUs (Intel Xeon).", "dftd4, D4 dispersion coefficients under strain (5 atoms): 1 s on 4 vCPUs (AMD EPYC).", "Together these used 9.6 vCPU-hours."]}}